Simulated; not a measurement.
{"fragment": "CH2", "formula": "CH2", "covered_by": "CH3*, 6 in the cell, or 5.6 a nm²", "face": "RuAl(100)", "about": "Part of a network of reactions for the thermal atomic layer deposition of RuAl on itself. The slab was cut from the crystal at rev-vdW-DF2's lattice (a = 2.993 Å), and is 8.8 Å thick, with its lowest 57% of atoms held and Al outermost. In rev-vdW-DF2 it had the lowest surface energy of 8 endings of 5 low-index faces that aren't polar, each in its smallest cell, at chemical potentials midway between those of the film's equilibria with its two neighbouring solids. In rev-vdW-DF2's tests of this slab with Cl, CO and an adatom, a finer k-mesh than the energies' moved an energy of adsorption by up to 0.02 eV (0.9%), a wider cell (where the site was the same) by 0.02 eV (0.9%), and more held layers by 0.02 eV (1.2%), where the percentages are of those energies' mean size.", "method": "Plane-wave PAW DFT in our DFT code. rev-vdW-DF2 made the structures and vibrations, from starts that learned potentials proposed, and r²SCAN+rVV10, optB88-vdW and RPBE are single points on those structures. optB88-vdW is close kin to rev-vdW-DF2, so their agreement shows little. RPBE has no dispersion, so it binds large fragments too weakly, to the slab and to each other. A star marks what is adsorbed. Energies are electronic, with no zero-point energy unless they say so. PET-MAD ran with D3 dispersion. The slab is Al48Ru36, with its lowest 48 atoms held, in a cell of 1.07 nm² by 25 Å, with a dipole correction. Its k-mesh is 2×2 shifted for structures and 3×3 for energies, which are extrapolated from a Gaussian smearing of 0.2 eV. Each energy had a search for lower electronic states. rev-vdW-DF2's also tested for a magnet, and the other methods have spin only where it found one. In a bond or a structure the slab's atoms are marked (s) and the layer's (l), and z is from the slab's highest atom under the layer alone. Atoms count as bonded within 1.22 times the sum of their covalent radii plus 0.1 Å, and hollows of different stacking aren't told apart. Wavenumbers are with the slab held still, so by the reduced mass the stretch of a bond to one of its atoms is too low, by up to about half where that atom is much the lighter. The layer is held still too, so the stretch of a heavy atom's bond to one of its light atoms can be several times too low. The layer's copies are spectators, and whatever the equation names is added to them. Every structure has that same count, which stay whole on the slab but are arranged anew, and its energy is taken against the layer alone, as its own search arranged it, which needn't be the lowest way. What is added can squeeze the spectators into the rest of a small cell, which can cost more than on a wide face at this coverage. Only a metal atom that is added, bare or in a complex, may bond to spectators, and not if one of its ligands is their like. Any other bond to one counts as another species, and so as another step. Whether such a layer would form, or last at a process's temperature, isn't tested here.", "the_layer_alone_in_rev-vdW-DF2": {"copies_by_their_bonds": {"C to 1 Al": 6}}, "known_errors": ["Against 9 binding energies of H, O and small molecules on Ru, Rh and Ir, derived from measurements, the mean absolute error was 0.33 eV (29% of the mean size) in rev-vdW-DF2, 0.49 (43%) in r²SCAN+rVV10, 0.33 (29%) in optB88-vdW and 0.29 (25%) in RPBE. In rev-vdW-DF2, all of them were too strong. RPBE's error is mostly that of NH₃ and two alkanes, which it binds too weakly or not at all. In rev-vdW-DF2, 7 differences between them of over 0.2 eV (0.61 on average) were 25% off, and 100% had the right sign. So rev-vdW-DF2 missed our pass mark (0.2 eV and 25%, with differences under 50% off and 85% right in sign). Trends between faces are barely tested. No measured case had a halogen, a precursor or a large ligand, or was on Mo or a compound.", "That check is of clean faces. Among spectators only two values were checked, water's binding among O on Ru and CO's barrier to burning among O on Rh (with 0.44 of a layer, against the measured 0.5), and the mean absolute error was 0.18 eV (20% of the mean size) in rev-vdW-DF2, 0.33 (37%) in r²SCAN+rVV10, 0.18 (21%) in optB88-vdW and 0.27 (30%) in RPBE. These are too few for a pass.", "A lower arrangement may exist. A fragment that is no step's reactant has seldom had such a start.", "Of 161 random states and tops on covered faces, a search twice as long from another seed found one lower by over 0.1 eV for 29 (18%), by 1.12 eV at most, and only a higher one for 25. It found one for 1 of the 2 that had none.", "In 14 random cases with no spin in the narrower cells, VASP's r²SCAN+rVV10 gave the saddles' heights over their two ends within 0.008 eV of this program's on average (1.0% of their mean size), and 0.04 eV at worst."], "search": "The learned potential PET-MAD relaxed 68 starts, and then 32 changes to the lowest. Some were set aside, as a spectator broke up (13 starts); it bonded to a spectator (2 starts). Another learned potential relaxed the lowest again. DFT relaxed 3 of the proposed structures.", "reaction": "CH4(g) → CH2* + H2(g)", "its_energy_eV": {"covered": {"rev-vdW-DF2": 1.43, "r²SCAN+rVV10": 1.65, "optB88-vdW": 1.33, "RPBE": 1.93, "range": "0.60 eV, 38% of their mean size (0.32 eV without RPBE)", "signs": "agree"}, "clean": {"rev-vdW-DF2": 1.08, "r²SCAN+rVV10": 1.34, "optB88-vdW": 0.98, "RPBE": 1.33}}, "rise_from_the_clean_face_eV": {"rev-vdW-DF2": 0.35, "r²SCAN+rVV10": 0.31, "optB88-vdW": 0.36, "RPBE": 0.6, "range": "0.29 eV, 72% of their mean size (0.05 eV without RPBE)", "signs": "agree"}, "in_rev-vdW-DF2": {"bonded": "C to 2 Al", "bonded_on_the_clean_face": "C to 2 Al", "bonds_to_the_slab_Å": {"C1–Al(s)": [2.02, 2.02]}, "own_bonds_Å": {"C1–H2": 1.1, "C1–H3": 1.1}, "bader_charge_e": -1.32, "bader_charges_e": {"C1": -1.35, "H2": 0.01, "H3": 0.01}, "work_function_eV": {"the_layer_alone": 4.9, "with_it": 5.07}, "wavenumbers_cm-1": "202 387 486 500 683 688 1288 2951 3020", "to_the_nearest_spectators_Å": ["H3–H(l) 2.24", "H2–H(l) 2.25", "C1–H(l) 3.37"], "structure_Å": "C1 0.00 0.00 1.35; H2 -0.72 0.54 1.98; H3 0.72 -0.54 1.98; Al(s) 0.81 1.14 -0.10; Al(s) -0.81 -1.15 -0.10; H(l) 2.31 -2.08 2.38; H(l) -2.31 2.08 2.38; H(l) 1.73 2.72 2.33"}, "run_times": ["a search for a fragment's layers with the learned potential PET-MAD (140 atoms): 3,608 s on 16 vCPUs (AMD EPYC).", "anneals by molecular dynamics, and relaxations with a learned potential, and not DFT (108 atoms): 121 s on one shared H100.", "relaxations with a learned potential, and not DFT, 2 runs (108 to 111 atoms): 1 s each on one shared H100.", "rev-vdW-DF2 relaxation of a slab in our DFT code, 8 runs (108 to 111 atoms): 53 to 382 s each on 16 vCPUs (AMD EPYC, Intel Xeon).", "rev-vdW-DF2 single point on a slab in our DFT code, with a search for lower electronic states, 3 runs (108 to 111 atoms): 84 to 489 s each on 16 vCPUs (AMD EPYC, Intel Xeon).", "a search for a fragment's poses with the learned potential PET-MAD (87 atoms): 69 s on 16 vCPUs (AMD EPYC).", "a search for a fragment's poses among spectators with the learned potential PET-MAD (111 atoms): 335 s on 16 vCPUs (AMD EPYC).", "r²SCAN+rVV10 single point on a slab in our DFT code, with a search for lower electronic states, 2 runs (108 to 111 atoms): 163 to 331 s each on 16 vCPUs (AMD EPYC, Intel Xeon).", "optB88-vdW single point on a slab in our DFT code, with a search for lower electronic states, 2 runs (108 to 111 atoms): 47 to 81 s each on 16 vCPUs (AMD EPYC, Intel Xeon).", "RPBE single point on a slab in our DFT code, with a search for lower electronic states, 2 runs (108 to 111 atoms): 37 to 66 s each on 16 vCPUs (AMD EPYC, Intel Xeon).", "rev-vdW-DF2 force constants of an adsorbate by finite differences in our DFT code (111 atoms): 569 s on 16 vCPUs (Intel Xeon)."]}